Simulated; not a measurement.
{"formula": "La2ZrS5", "space_group": "Pnma", "property": "an insulator's quasiparticle gap, as photoemission measures it", "method": {"name": "G₀W₀, starting from the crystal as relaxed in r²SCAN", "program": "dft", "settings": {"start": "HSE06"}, "as_run": ["G₀W₀ from HSE06, by the DFT code, on the structure that r²SCAN relaxed in the DFT code, with the screening's full dependence on frequency and without spin–orbit coupling or phonons."], "by_quantity": ["band gap, least direct gap: G₀W₀ from HSE06"], "in_general": "One step of many-body perturbation theory corrects a starting functional's band edges for screened exchange and correlation. Excitons, phonons and spin–orbit coupling, which usually lower absorption edges, are left out. Started from r²SCAN it averaged 0.1 eV above 24 simple solids' measured gaps, and started from HSE06 0.3, scattering by 0.2. From r²SCAN, shallow filled d levels left gaps too narrow, by 1.4 eV in CuCl and 0.5 in ZnO, probably partly because our basis is incomplete. The DFT code calculates the quasiparticle levels. Our own scripts extrapolate them in plane waves and k-points, interpolate the corrections onto the crystal's denser bands, and for heavy atoms may estimate spin–orbit coupling from its effect in r²SCAN."}, "notes": ["G₀W₀ from HSE06, by the DFT code, on the structure that r²SCAN relaxed in the DFT code, with the screening's full dependence on frequency and without spin–orbit coupling or phonons."], "structure": {"cell": {"a": 11.599, "b": 8.224, "c": 7.445}, "sites": [["La", "8d", 0.1724, 0.0013, 0.0529], ["Zr", "4c", 0.0093, 0.25, 0.5729], ["S", "4c", 0.0046, 0.25, 0.9417], ["S", "4c", 0.19, 0.25, 0.3576], ["S", "4c", 0.2932, 0.25, 0.8368], ["S", "8d", 0.0762, 0.5339, 0.6739]], "relaxed_in": "r²SCAN", "starting_structure": "a measured one from the Crystallography Open Database"}, "values": {"band_gap_by_G₀W₀_from_HSE06_in_eV": 2.18, "least_direct_gap_by_G₀W₀_from_HSE06_in_eV": 2.18, "excess_of_the_least_direct_gap_over_the_band_gap_by_G₀W₀_from_HSE06_in_eV": 0}, "notes_on_the_results": {"notes": ["Band gap by G₀W₀: 2.18 eV, direct, at Γ.", "In HSE06, G₀W₀'s two edge states lie 1.87 eV apart. With bare exact exchange in place of HSE06's exchange and correlation they would lie 7.9 eV apart, so screening takes back 5.7 eV. The quasiparticles' weights Z are 0.78 at the top and 0.81 at the bottom.", "Convergence: 8 k-points, with the screening and the empty bands cut off at 100 eV, give an unconverged 2.10 eV. Extrapolating the mesh, from 4 and 8 points, changes that by +0.01 eV. Extrapolating the basis, by runs with harder PAW files and cutoffs of up to 260 eV on a coarser mesh, from r²SCAN, and by a remainder that is fitted to higher cutoffs in small cells, changes it by +0.07 eV. The numerical error is about ±0.06 eV, mostly from the basis.", "Spin–orbit coupling changes r²SCAN's gap by under 0.02 eV."], "on_the_method": {"caveats": ["The numerical error is about ±0.06 eV, mostly from the basis."], "uncertainty_of_the_calculation": {"band gap": "0.06 eV"}}}, "run_times": {"this_calculation": ["G₀W₀@HSE06 quasiparticle energies with their ground state, 2 runs (32 atoms, 1,741 bands, 100 eV screening cutoff): 88 s (4 k-points) and 2.9 min (8 k-points) on 16 vCPUs (AMD EPYC).", "G₀W₀@r²SCAN quasiparticle energies with their ground state, 2 runs (32 atoms, 2 k-points): 1.8 min (1,741 bands, 100 eV screening cutoff) and 3.0 min (1,863 bands, 105 eV screening cutoff) on 4 vCPUs (Intel Xeon).", "G₀W₀@r²SCAN quasiparticle energies with their ground state (32 atoms, 2 k-points, 3,546 bands, 165 eV screening cutoff): 2.2 min on 16 vCPUs (AMD EPYC).", "G₀W₀@r²SCAN quasiparticle energies with their ground state (32 atoms, 2 k-points, 6,889 bands, 260 eV screening cutoff): 9.0 min on 60 vCPUs (AMD EPYC).", "r²SCAN single point with band energies (32 atoms, 18 k-points, bands at 1 k-point): 21 s on 4 vCPUs (AMD EPYC).", "r²SCAN+SOC single point with band energies (32 atoms, 18 k-points, with a search for the band edges over many further k-points): 54 s on 16 vCPUs (AMD EPYC).", "Together these used 11 vCPU-hours."]}}